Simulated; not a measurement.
{"formula": "Zr2GeAs3", "space_group": "P-4m2", "property": "optical response and colour of a metal", "method": {"name": "r²SCAN", "program": "dft", "known_error": "In our tests on 21 metals, its reflectance near 633 nm missed the measured one by 4 percentage points in the median, but by 19 to 28 in copper, TiN and AuAl₂, and in an earlier test by 38 in VN."}, "notes": ["The spectrum is that of independent particles, without local fields or spin–orbit coupling. The free electrons' damping isn't calculated, but taken as 0.1 eV. The transitions between bands are smeared by 0.1 eV, and their lifetimes, which would smooth peaks and dips, are left out.", "A reflectance is a flat surface's at normal incidence, and the colour is that of its mirror reflection in daylight. They and ε are means over polarisations. The film is free-standing and has that mean ε, and the sunlight is AM1.5G. The sphere is far smaller than the wavelength, and a value for a range is a mean over photon energy. The dip is the lowest clear local minimum from 390 to 750 nm, and its place is only rough.", "The lowest plasmon is taken as the first energy at which ε₁ rises through zero with an ε₂ under 2, or under 5 if that zero is sharp. The strongest peak of energy loss can lie far higher. Over 8 eV ε₁ often grazes zero, so the plasmon can be many eV wide, and another zero could have counted. Its energy hasn't been tested against measurement."], "values": {"unscreened_plasma_energy_of_free_electrons_eV": 3.96, "least_unscreened_plasma_energy_over_polarisations_eV": 1.79, "polarisation_of_plasmon_and_onset": "across c", "lowest_plasmon_eV": 18.52, "interband_onset_eV": null, "reflectance_percent": {"450 nm": 51, "550 nm": 49, "633 nm": 46, "650 nm": 47}, "permittivity_at_633_nm": {"ε1": 8.4, "ε2": 15}, "dip_in_reflectance": {"wavelength_nm": 620, "reflectance_percent": 45}, "interband_ε2": {"0.5 eV": 37, "0.75 eV": 26, "1 eV": 29, "1.25 eV": 19, "1.5 eV": 15, "2 eV": 14, "3 eV": 19, "5 eV": 15}, "colour_CIELAB": {"L*": 75, "a*": -2, "b*": -3, "C*": 4}, "sunlight_absorbed_by_an_opaque_piece_percent": 47, "daylight_through_a_10_nm_film_percent": 24, "width_of_hyperbolic_range_eV": 0.0, "absorption_of_a_small_sphere_in_water_um2_per_um3": {"400 to 700 nm": 10, "700 to 1350 nm": 5.1}, "mean_interband_ε2_from_800_to_2500_nm": 24}, "structure": {"cell": {"a": 3.717, "c": 8.277}, "sites": [["Zr", "2g", 0, 0.5, 0.2685], ["Ge", "1a", 0, 0, 0], ["As", "1b", 0.5, 0.5, 0], ["As", "2g", 0, 0.5, 0.6169]], "relaxed_in": "r²SCAN", "starting_structure": "a calculated one, made by putting other elements into a structure from the Materials Project or the Crystallography Open Database and relaxing it with the learned potential PET-OMat"}, "ground_state": {"method": "r²SCAN", "program": "dft", "energy_above_hull_meV_per_atom": 29, "magnetic_order": "none"}, "notes_on_the_results": {"notes": ["The free electrons' plasma energy is 3.96 eV (4.7 across c and 1.8 along c). The plasmon is given for light polarised across c, where the crystal conducts best. That polarisation's ε₁ first rises through zero at 1.52 eV, but with an ε₂ of 17 that is too damped to count as a plasmon. The lowest zero that is sharp, or has little loss, is the plasmon at 18.52 eV.", "Up to 8 eV, the mean ε₂ of the transitions between bands has a local peak of 21 at 2.5 eV. For light polarised across c, the ε₂ of the transitions between bands is already over 1 at 0.3 eV, the lowest energy that is looked at, so no onset is given. A clear window, in which it stays under 1 just above the plasmon, is looked for only where the plasmon lies under 5 eV.", "At 633 nm, depending on the polarisation, it reflects 46% across c and 44% along c, a contrast of 3 points by the unrounded values.", "The absorption of a small sphere of it in water has no strong, clear peak between 0.5 and 5 eV, but rises to 35 μm² per μm³ by 5 eV. The sphere's plasmon needs ε₁ near −3.5 and a small ε₂.", "From 0.50 eV to 1.52 eV, ε₁ is negative for one polarisation and positive for another, and that is the widest of several such stretches. But to count as hyperbolic it has to be larger in size than ε₂ in both, and no such range is 0.05 eV wide. Within that stretch it comes nearest at 0.72 eV, where ε is −24 + 38i across c and 9.9 + 16i along c."]}, "run_times": {"this_property": ["r²SCAN single point with independent-particle optics (6 atoms, 512 k-points, 86 bands, k·p interpolation between the k-points): 48 s on 4 vCPUs (AMD EPYC)."]}}